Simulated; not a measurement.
{"formula": "Ba2Cu(PO4)2", "space_group": "C2/m", "property": "lattice thermal conductivity", "of": {"temperature_K": 600}, "method": {"name": "the phonons' Boltzmann equation with three-phonon, four-phonon and isotope scattering but none by spins, and wave-like tunnelling between branches, on forces from r²SCAN", "program": "The DFT code, phono3py 4.13 and FourPhonon 1.3, with our own scripts for the force constants", "known_error": "In our test of r²SCAN near 300 K on 7 crystals with such strongly damped phonons, it was typically a factor of 1.4 from the measured value, and mostly too low. None of those was a metal or a magnet, or held hydrogen."}, "notes": ["The crystal is taken as perfectly ordered, and any mixing of its elements on one kind of site, as in a solid solution, would usually lower the conductivity, and greatly if their masses differ widely.", "The conductivity is a mean over directions, for the perfect lattice as it is at 0 K, whether or not that survives to this temperature.", "The force constants were fitted to the forces in 54 randomly displaced supercells, with Born charges found by perturbation theory with PBEsol+U, on the crystal as relaxed in that, with a U of 7 eV on Cu.", "The strongest bonds set the cubic forces' share, which says little of a loosely held atom.", "The carriers' medians are weighted by the heat that each mode carries, and that of the free path needn't be the product of the other two. These medians follow whichever modes still carry the heat, so more scattering can raise them.", "Branches are counted from the lowest at each wavevector.", "The phonons' mesh has 630 wavevectors, and a listed mode's share of the heat is that of all its equivalent wavevectors together. The modes nearest Γ also stand for the longer waves that the mesh misses, so their shares, and those of the lowest frequencies, depend on the mesh. The four-phonon rates are sampled at random, so the lifetime and share of a mode that is scattered mostly that way can be far off.", "Tunnelling between branches is in the conductivity, and is left out of the shares of the heat and of the medians.", "The grains' walls are taken to scatter every phonon. The values by axis within one grain have the bulk crystal's tunnelling.", "An element's sites are numbered in the order in which the structure lists them.", "The heat capacity and the diffusivity too are the vibrations' alone.", "Wavevectors q are in the reciprocal axes of the conventional cell.", "The remaining notes are on the crystal's structure and ground state.", "r²SCAN can choose the wrong magnetic order, or give one to a crystal that really has none."], "caution": "Some of these results are doubtful; see the notes after them.", "structure": {"cell": {"a": 12.198, "b": 5.144, "c": 6.894, "beta": 105.61}, "sites": [["Ba", "4i", 0.3261, 0, 0.2854], ["Cu", "2a", 0, 0, 0], ["P", "4i", 0.3673, 0, 0.7987], ["O", "4i", 0.2455, 0, 0.6585], ["O", "4i", 0.4539, 0, 0.6768], ["O", "8j", 0.1215, 0.256, 0.0624]], "relaxed_in": "r²SCAN", "starting_structure": "a calculated one from the Materials Project"}, "values": {"conductivity_W_per_m_K": 1.5, "conductivity_by_axis_W_per_m_K": {"a": 1.5, "b": 1.7, "c": 1.3}, "isotopically_pure_conductivity_W_per_m_K": 1.5, "conductivity_in_100_nm_grains_W_per_m_K": 1.3, "conductivity_by_axis_within_one_100_nm_grain_W_per_m_K": {"a": 1.2, "b": 1.6, "c": 1.1}, "frequency_below_which_heat_is_carried_in_100_nm_grains_cm-1": {"50%": 58, "90%": 334}, "percent_of_heat_by_the_lowest_three_branches_in_100_nm_grains": 64, "lattice_thermal_diffusivity_mm2_per_s": 0.65, "isochoric_heat_capacity_MJ_per_m3_K": 2.28, "heat_carriers": {"median_free_path_nm": 7.2, "median_speed_km_per_s": 2.5, "median_lifetime_ps": 2.7, "percent_of_heat_capacity_that_carries_half_the_heat": 1.1}, "frequency_below_which_heat_is_carried_cm-1": {"50%": 50, "90%": 286}, "percent_of_heat_by_frequency_cm-1": {"0 to 100": 77, "100 to 200": 12, "200 to 300": 2, "300 to 400": 1, "400 to 500": 2, "500 to 600": 2, "over 600": 4}, "percent_of_heat_by_branch": {"1": 25, "2": 27, "3": 19, "4": 4, "5": 3, "6": 2, "7 to 39": 21}, "modes_that_carry_the_most_heat": [{"branch": 2, "at": "q = (1/5, 0, 0)", "equivalent_wavevectors": 2, "frequency_cm-1": 14, "speed_km_per_s": 2.5, "lifetime_ps": 76, "percent_of_heat": 3.8}, {"branch": 3, "at": "q = (1/5, 0, 0)", "equivalent_wavevectors": 2, "frequency_cm-1": 30, "speed_km_per_s": 5.2, "lifetime_ps": 18, "percent_of_heat": 3.8}, {"branch": 2, "at": "q = (0, 0, 1/7)", "equivalent_wavevectors": 2, "frequency_cm-1": 19, "speed_km_per_s": 2.6, "lifetime_ps": 30, "percent_of_heat": 2.2}, {"branch": 1, "at": "q = (0, 1/9, 0)", "equivalent_wavevectors": 2, "frequency_cm-1": 13, "speed_km_per_s": 1.8, "lifetime_ps": 62, "percent_of_heat": 2.1}, {"branch": 1, "at": "q = (1/5, 1/9, 0)", "equivalent_wavevectors": 4, "frequency_cm-1": 19, "speed_km_per_s": 2.2, "lifetime_ps": 25, "percent_of_heat": 2.0}, {"branch": 3, "at": "q = (0, 1/9, 0)", "equivalent_wavevectors": 2, "frequency_cm-1": 43, "speed_km_per_s": 5.3, "lifetime_ps": 6.3, "percent_of_heat": 1.9}, {"branch": 2, "at": "q = (1/5, 1/9, 0)", "equivalent_wavevectors": 4, "frequency_cm-1": 28, "speed_km_per_s": 3.0, "lifetime_ps": 10, "percent_of_heat": 1.6}, {"branch": 3, "at": "q = (1/5, 0, −1/7)", "equivalent_wavevectors": 2, "frequency_cm-1": 39, "speed_km_per_s": 4.8, "lifetime_ps": 6.8, "percent_of_heat": 1.5}], "heat_capacity_weighted_anharmonic_linewidth_percent_of_frequency": 5.9, "that_linewidth_without_four_phonon_scattering_percent": 3.7, "cubic_forces_at_classical_thermal_displacements_percent_of_harmonic": 20, "four_phonon_percent_of_heat_carrying_phonons_scattering": 28, "tunnelling_percent_of_conductivity": 21}, "ground_state": {"method": "r²SCAN", "program": "dft", "energy_above_hull_meV_per_atom": 0, "magnetic_order": "antiferromagnetic"}, "notes_on_the_results": {"notes": ["The forces are those of the antiferromagnetic state that was calculated, at 0 K. Its spins then have less symmetry than the crystal, so the fit averages the force constants over their domains, and misses the harmonic forces by 0.6%. Heat that the spins carry is left out, and so is their scattering of phonons. That scattering would lower the lattice's part, above all where the spins are disordered. In our test at 300 K, MnF₂, MnO and MnTe, and NiO and Fe₂O₃ with a U, came out at 0.7 to 1.4 times their measured conductivities, but Cr₂O₃ at 3.4 times.", "The conductivity would be 39% higher without four-phonon scattering, and unchanged in the relaxation-time approximation.", "Our own correction for the longest sound waves, which phono3py's mesh samples poorly, gives 10% of the conductivity.", "Tunnelling isn't calculated again for the mean values without four-phonon scattering, with one isotope of each element and in grains, but is held at 0.32 W/(m K).", "By the fitted force constants, the lowest optical mode at Γ is 70 cm⁻¹, moving the atoms mostly along b, with 57% of its kinetic energy on Ba and 34% on O (22% on O2); and the lowest mode of the waves that double the cell, at q = (0, 0, 1/2), is 42 cm⁻¹, moving the atoms mostly along b, with 51% of its kinetic energy on Ba, 23% on O (15% on O3), 15% on Cu and 11% on P.", "At 600 K its phonons are strongly damped. Heat then also shifts their frequencies, which is left out, and can change the value by a third or more.", "A separate calculation of its harmonic spectrum, by frozen waves, found no imaginary mode at its own wavevectors.", "The remaining notes are on the crystal's structure and ground state.", "Without a U, the gap in r²SCAN of a compound with moments on an open d shell can be several times too narrow."]}, "run_times": {"this_property": ["Drawing of randomly displaced supercells: 2 s on 4 vCPUs (Intel Xeon).", "r²SCAN single point, 58 runs (spin-polarised): from 26 s (78 atoms, 6 k-points) to 2.7 min (130 atoms, 12 k-points) on 16 vCPUs (AMD EPYC), summing to 51 min.", "PBEsol+U single point, 3 runs (26 atoms, spin-polarised): from 8 s (24 k-points) to 19 s (108 k-points) on 16 vCPUs (AMD EPYC), summing to 38 s.", "PBEsol+U search for the lowest filling of the orbitals (26 atoms, 8 k-points, spin-polarised, light settings): 25 s on 4 vCPUs (AMD EPYC).", "PBEsol+U relaxation (26 atoms, 24 k-points, spin-polarised, 6 steps): 15 s on 16 vCPUs (AMD EPYC).", "PBEsol+U single point with band energies, 2 runs (26 atoms, 108 k-points, spin-polarised): 29 s (bands at 38 k-points) and 34 s (bands at 76 k-points) on 16 vCPUs (AMD EPYC).", "PBEsol+U DFPT permittivity and Born charges with their ground state (26 atoms, 48 k-points, 4×4×4 k-mesh for the field's response in a reduced basis, spin-polarised): 5.4 min on 16 vCPUs (AMD EPYC).", "phono3py and FourPhonon, phonon Boltzmann transport with three-phonon scattering and randomly sampled four-phonon processes, after a fit of force constants to given forces (13 atoms, 630 three-phonon q-points): 8.7 min on 16 vCPUs (AMD EPYC).", "Together these used 18 vCPU-hours."]}}